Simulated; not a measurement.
{"formula": "Sr2BiTe", "space_group": "Cmcm", "property": "band gap", "method": {"name": "HSE06, without phonons or spin–orbit coupling, but for the values that name the coupling", "program": "dft", "known_error": "In our tests HSE06 closed several narrow gaps, of up to 0.3 eV, and an optical one of 0.75 eV. A zero can also be false where the real crystal has a lower symmetry."}, "notes": ["The calculation keeps the crystal's symmetry, so it could miss a gap that needs orbitals or charges to order, or atoms to pair."], "structure": {"cell": {"a": 4.788, "b": 26.114, "c": 4.701}, "sites": [["Sr", "4c", 0, 0.0626, 0.25], ["Sr", "4c", 0, 0.3148, 0.25], ["Bi", "4c", 0, 0.4502, 0.25], ["Te", "4c", 0, 0.188, 0.25]], "relaxed_in": "r²SCAN+rVV10", "starting_structure": "a calculated one from the Alexandria database"}, "values": {"band_gap_eV": 0.0, "band_gap_with_spin_orbit_eV": 0.0}, "ground_state": {"method": "r²SCAN+rVV10", "program": "dft", "energy_above_hull_meV_per_atom": 102, "band_gap_eV": 0.0, "band_gap_with_spin_orbit_eV": 0.0, "magnetic_order": "none"}, "notes_on_the_results": {"notes": ["When HSE06 is made self-consistent with spin–orbit coupling, there is still no gap.", "The remaining notes are on the crystal's structure and ground state.", "Spin–orbit coupling takes the ground state's density of states at the Fermi level from 0.47 to 0.25 per eV per atom."]}, "run_times": {"this_property": ["HSE06 single point with band energies (8 atoms, 60 k-points, bands at 9 k-points): 27 s on 16 vCPUs (AMD EPYC).", "r²SCAN+SOC single point with band energies (8 atoms, 96 k-points, with a search for the band edges over many further k-points): 16 s on 16 vCPUs (AMD EPYC).", "HSE06+SOC single point with band energies (8 atoms, 60 k-points, bands at 2 k-points): 1.9 min on 32 vCPUs (AMD EPYC).", "r²SCAN single point, 2 runs (8 atoms): 9 s (30 k-points) and 25 s (324 k-points) on 4 vCPUs (AMD EPYC).", "r²SCAN single point with band energies (8 atoms, 144 k-points, bands at 147 k-points): 9 s on 16 vCPUs (AMD EPYC).", "Together these used 75 vCPU-minutes."]}}